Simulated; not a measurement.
{"formula": "Ca2GeSiN4", "space_group": "I-4", "property": "point defect", "of": {"defect": "Ca on Ge's site"}, "method": {"name": "HSE06 supercell at one k-point, with the atoms held where r²SCAN left them after a search in PBEsol, and corrected for its size", "program": "VASP 6.6.1, with our DFT code for the band gap and the permittivities, and pydefect 0.10.1 for the correction", "known_error": "This sort of defect wasn't checked systematically, but donors' levels deeper than 0.1 eV were 0.3 eV from measured ones on average, and anion vacancies' 0.5 eV; it binds localised holes less deeply than our study in r²SCAN, by up to 2 eV in the widest gaps."}, "notes": ["Charges from +4 to −2 were calculated, in a supercell of 64 atoms whose images lie 10.3 Å apart. There, at one mean-value k-point, away from Γ, VASP relaxed 29 defect structures with PBEsol, and then, with r²SCAN, the best at each charge that the defect held. A relaxation stops, often at its first step in the second functional, once it is predicted to gain under 4 meV more in the first or 8 meV in the second, and that gain is counted. One that runs out of steps may have up to 50 meV left. The size correction (after Kumagai and Oba) uses a static permittivity of 11 to 21 by axis.", "Each charge's spin was chosen at a k-point that splits degenerate levels, and in PBEsol unless another came close there, so a higher one may be the true one. Only the nearest neighbours are listed, so longer bonds may be left out.", "The remaining notes are on the crystal's structure and ground state.", "The gap in r²SCAN is typically 20 to 30% too narrow, by our tests."], "caution": "Some of these results are doubtful; see the notes after them.", "values": {"host_band_gap_eV": 5.01, "stable_charges": [4, 3, 1, 0, -1, -2], "transition_levels": [{"charges": "+4/+3", "above_valence_band_eV": 0.37, "below_conduction_band_eV": 4.64}, {"charges": "+3/+1", "above_valence_band_eV": 0.71, "below_conduction_band_eV": 4.3}, {"charges": "+1/0", "above_valence_band_eV": 0.99, "below_conduction_band_eV": 4.02}, {"charges": "0/-1", "above_valence_band_eV": 1.32, "below_conduction_band_eV": 3.69}, {"charges": "-1/-2", "above_valence_band_eV": 1.83, "below_conduction_band_eV": 3.17}]}, "structure": {"cell": {"a": 5.327, "c": 7.068}, "sites": [["Ca", "2a", 0, 0, 0], ["Ca", "2c", 0, 0.5, 0.25], ["Ge", "2b", 0, 0, 0.5], ["Si", "2d", 0, 0.5, 0.75], ["N", "8g", 0.1591, 0.2599, 0.6295]], "relaxed_in": "r²SCAN", "starting_structure": "a calculated one from the Open Quantum Materials Database"}, "ground_state": {"method": "r²SCAN", "program": "our DFT code", "energy_above_hull_meV_per_atom": 16, "magnetic_order": "none"}, "notes_on_the_results": {"notes": ["VASP then ran HSE06 on eight of the defect's structures and on the perfect cell, with the atoms held. Those are the states that were stable in r²SCAN or might become so, and the hybrid hasn't tested any other charge. The valence-band top is the perfect cell's highest level, moved by r²SCAN's step from its k-point to the true top, and the gap of 5.0 eV is HSE06's by our DFT code.", "As the Fermi level rises through the gap, the defect's charge goes from +4 to +3, then +1, then 0, then −1, then −2. (+4/+3) lies 0.37 eV above the valence-band top and 4.64 eV below the conduction-band bottom. (+3/+1) lies 0.71 eV above the valence-band top and 4.30 eV below the conduction-band bottom. It takes more than one electron at once (negative U), and there the charge +2 lies 0.25 eV higher. (+1/0) lies 0.99 eV above the valence-band top and 4.02 eV below the conduction-band bottom. (0/−1) lies 1.32 eV above the valence-band top and 3.69 eV below the conduction-band bottom. (−1/−2) lies 1.83 eV above the valence-band top and 3.17 eV below the conduction-band bottom.", "Counting from the valence-band top, the study from r²SCAN's energies, in the same gap, has (+4/+3) at 0.37 eV; (+3/+1) at 0.46 eV; (+1/0) at 0.99 eV; (0/−1) unsettled at 1.41 eV; (−1/−2) at 2.02 eV. That study's energy at a charge of −1 isn't plain r²SCAN's, whose self-interaction tends to spread a carrier. The trapped hole's energy is taken from its orbital, as calculated in the same structure without that carrier.", "At a charge of −2, it has 4 N at 2.23 Å, where Ge had 4 N at 1.86 Å. At a charge of −1, with one unpaired electron and 85% of the atoms' spin on two N, it has 4 N at 2.20 to 2.24 Å, where Ge had 4 N at 1.86 Å. At a charge of 0, with two unpaired electrons and 73% of the atoms' spin on three N, it has 4 N at 2.20 to 2.25 Å, where Ge had 4 N at 1.86 Å. At a charge of +1, with three unpaired electrons and 80% of the atoms' spin on five N, it has 4 N at 2.20 to 2.25 Å, where Ge had 4 N at 1.86 Å. At a charge of +3, with one unpaired electron and 87% of the atoms' spin on two N, it has 4 N at 2.20 to 2.32 Å, where Ge had 4 N at 1.86 Å, and lies 0.6 Å off the site, and one N atom has moved 1.2 Å off its site, and two N have formed a bond of 1.38 Å.", "At a charge of +2, HSE06 leaves a force of 1.3 eV/Å, net of any in the perfect cell, on an atom of a localised state that misses being stable by 0.25 eV, so that state might gain up to some tenths of an eV by relaxing. With self-interaction taken out, the study in r²SCAN traps a hole 2.02 eV from the valence-band top, at a charge of −1. Methods can differ by half an eV or more on such a carrier, even on one structure.", "In the study in r²SCAN, the last hole at a charge of +4 is bound hardly more deeply, if at all, than one that traps itself in the perfect crystal, which gains perhaps 0.23 eV with its self-interaction avoided. So it may belong or pass to the host, and that charge may not be stable. HSE06 often makes so wide a gap too narrow, by a few tenths of an eV or, in the widest, by over 2 eV, so levels may lie further from one edge or both than is given, and one just inside the true gap may be missed.", "The remaining notes are on the crystal's structure and ground state.", "The crystal lies 16 meV per atom above another structure of this formula, one from our own calculations in space group Pc."]}, "run_times": {"this_property": ["Our DFT code, r²SCAN single point (8 atoms, 108 k-points): 5 s on 4 vCPUs (AMD EPYC).", "Our DFT code, HSE06 single point with band energies (8 atoms, 4×4×4 k-mesh, bands at 2 k-points): 15 s on 16 vCPUs (AMD EPYC).", "Our DFT code, r²SCAN single point with band energies (8 atoms, 6×6×6 k-mesh, bands at 4 k-points): 7 s on 4 vCPUs (AMD EPYC).", "Our DFT code, r²SCAN DFPT Γ-point phonons, permittivity and Born charges with their ground state (8 atoms, 108 k-points, further k-points of its own for the field's response): 13 s on 16 vCPUs (AMD EPYC).", "pydefect, finite-size charge corrections, 51 runs: 2 to 4 s each on 4 vCPUs, summing to 2.1 min.", "Its runs, timed or not, include those on the perfect crystal, and the semilocal search for the defect's structures."]}}